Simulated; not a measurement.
{"formula": "Ca3Cu2Sn4", "space_group": "C2/m", "property": "electric field gradients and quadrupole couplings", "method": {"name": "r²SCAN", "program": "dft", "known_error": "In our tests on 74 crystals, 83 quadrupole couplings of various elements lay typically 10% from the measured ones, and within 25% four times in five, though small ones can be far off."}, "notes": ["The gradients are for atoms at rest. Vzz is the tensor's principal value of largest size. A coupling is the size of eQVzz/h, for the isotope's tabulated quadrupole moment Q (Stone, IAEA, INDC(NDS)-0833, 2021). A site's number counts its element's sites in the structure's order.", "Spin–orbit coupling is left out, which can move the gradients at and beside Sn. In our tests it moved some heavy elements' by next to nothing, and Bi's in Bi₂Se₃ by over half."], "caution": "Some of these results are doubtful; see the notes after them.", "structure": {"cell": {"a": 11.62, "b": 4.478, "c": 8.638, "beta": 101.87}, "sites": [["Ca", "2a", 0, 0, 0], ["Ca", "4i", 0.381, 0, 0.3036], ["Cu", "4i", 0.2908, 0, 0.6049], ["Sn", "4i", 0.089, 0, 0.3946], ["Sn", "4i", 0.294, 0, 0.916]], "relaxed_in": "r²SCAN", "starting_structure": "a calculated one from the Alexandria database"}, "values": {"sites": {"Ca1": {"Vzz_1e21_V_per_m2": 0.9, "asymmetry": 0.9, "isotope": "43Ca", "quadrupole_coupling_size_MHz": 0.891, "highest_NQR_line_MHz": 0.174}, "Ca2": {"Vzz_1e21_V_per_m2": 0.88, "asymmetry": 0.07, "isotope": "43Ca", "quadrupole_coupling_size_MHz": 0.869, "highest_NQR_line_MHz": 0.186}, "Cu": {"Vzz_1e21_V_per_m2": 0.3, "asymmetry": 0.35, "Vzz_axis": "at 66° to its shortest bond (to Sn)", "isotope": "63Cu", "quadrupole_coupling_size_MHz": 1.58, "highest_NQR_line_MHz": 0.807}, "Sn1": {"Vzz_1e21_V_per_m2": 15.1, "asymmetry": 0.22}, "Sn2": {"Vzz_1e21_V_per_m2": -19.2, "asymmetry": 0.23}}}, "ground_state": {"method": "r²SCAN", "program": "dft", "energy_above_hull_meV_per_atom": 11, "magnetic_order": "none"}, "notes_on_the_results": {"notes": ["At Cu, a coarser mesh of k-points changes the gradient by 12%.", "By Löwdin's projections, Cu's d orbitals hold 9.75 electrons, and dxy + dx²−y² − (dxz + dyz)/2 − dz² is −0.02, with z along the axis of Vzz. These counts move charge from anions to cations, so they compare only between sites with like neighbours, and to about 0.03 electron. A positive imbalance makes Vzz more positive, but uneven p orbitals, which aren't counted, often outweigh it.", "At Ca1, Ca2, Sn1 and Sn2, a coarser mesh of k-points may change the gradient by up to a quarter, or by 0.04 × 10²¹ V/m² where it is small.", "Where the asymmetry is near 1, Vzz's sign and axis say little."]}, "run_times": {"this_property": ["r²SCAN single point with electric field gradients, 2 runs (9 atoms): 20 s (800 k-points) and 48 s (1,920 k-points) on 16 vCPUs (AMD EPYC).", "r²SCAN single point (9 atoms, 450 k-points): 17 s on 16 vCPUs (AMD EPYC).", "Together these used 23 vCPU-minutes."]}}